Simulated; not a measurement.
{"formula": "SbBO3", "space_group": "Cc", "property": "Bader charges", "method": {"name": "r²SCAN+rVV10, with Bader's analysis of the density", "program": "our DFT code", "known_error": "In our tests on over 100 crystals, our DFT code's and VASP's mean charges of an element differed by 0.01 e in the median, and by about 0.3 e at most, in perchlorates, where our DFT code's match a calculation with all the electrons."}, "notes": ["A Bader charge is not an oxidation state: in a salt it's usually smaller, and in an alloy it also counts how the atoms share the space.", "Our own script averages the atoms' charges, and gives any maximum of the density on a bond between two like atoms of a non-metal or metalloid to those atoms.", "The values leave out spin–orbit coupling.", "The remaining notes are on the crystal's structure and ground state.", "The gap in r²SCAN+rVV10 is typically 20 to 30% too narrow, by our tests."], "values": {"mean_charges_e": {"Sb": 2.07, "B": 2.42, "O": -1.5}, "mean_basin_volumes_Å3": {"Sb": 19.2, "B": 1.5, "O": 15.9}}, "structure": {"cell": {"a": 4.904, "b": 8.783, "c": 6.389, "beta": 96.12}, "sites": [["Sb", "4a", 0, 0.1587, 0], ["B", "4a", 0.0065, 0.473, 0.8324], ["O", "4a", 0.0665, 0.3219, 0.7949], ["O", "4a", 0.1972, 0.4188, 0.2935], ["O", "4a", 0.2555, 0.0073, 0.894]], "relaxed_in": "r²SCAN+rVV10", "starting_structure": "a calculated one from the Alexandria database"}, "ground_state": {"method": "r²SCAN+rVV10", "program": "our DFT code", "energy_above_hull_meV_per_atom": 93, "magnetic_order": "none"}, "notes_on_the_results": {"notes": ["The remaining notes are on the crystal's structure and ground state.", "Another structure of this formula, one built by analogy with a form of BiBO₃, in space group P2_1/c, lies 59 meV per atom below the crystal."]}, "run_times": {"this_property": ["Our DFT code, r²SCAN+rVV10 single point with Bader charges (10 atoms, 320 k-points): 10 s on 16 vCPUs (AMD EPYC)."]}}